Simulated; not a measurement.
{"formula": "BaAgBSe3", "space_group": "C2/m", "property": "spin–orbit splittings at the band edges", "method": {"name": "r²SCAN with spin–orbit coupling", "program": "dft", "known_error": "In our tests on 11 semiconductors with no atom heavier than tellurium, r²SCAN's split-off energies were typically 5% under the measured ones (in Carrier and Wei, arXiv:cond-mat/0403409), while its gaps are usually too narrow, and its spin splittings have had only one test against measurement (Sakano et al., arXiv:1205.3005)."}, "notes": ["The bands, and so the gap, were made self-consistent with spin–orbit coupling, with no atom moved.", "The crystal has an inversion, which with time reversal keeps every level twofold, so no band's spins are split.", "Coordinates of k are in the reciprocal axes of the conventional cell.", "The remaining notes are on the crystal's structure and ground state.", "r²SCAN+rVV10 puts Cu's and Ag's filled d levels too high, so such a compound's gap is typically 0.6 to 1.1 eV too narrow, and can close."], "structure": {"cell": {"a": 11.781, "b": 6.911, "c": 8.331, "beta": 116.1}, "sites": [["Ag", "4g", 0, 0.2076, 0], ["Ba", "4i", 0.202, 0, 0.7254], ["B", "4i", 0.4607, 0, 0.2658], ["Se", "4i", 0.278, 0, 0.1627], ["Se", "8j", 0.0595, 0.2571, 0.3234]], "relaxed_in": "r²SCAN+rVV10", "starting_structure": "a calculated one from the Alexandria database"}, "values": {"r²SCAN_gap_without_the_coupling_eV": 1.33, "r²SCAN_gap_with_the_coupling_eV": 1.33, "valence_top_at": "zone-boundary point k = (1, 0, −0.5)", "conduction_bottom_at": "near k = (0.48, 0.01, −0.17)", "valence_spin_splitting_meV": 0, "valence_spin_splitting_coefficient_α_eV_Å": 0, "conduction_spin_splitting_meV": 0, "conduction_spin_splitting_coefficient_α_eV_Å": 0}, "ground_state": {"method": "r²SCAN+rVV10", "program": "dft", "energy_above_hull_meV_per_atom": 52, "magnetic_order": "none"}, "notes_on_the_results": {"notes": ["Without the coupling, neither edge is a threefold level that lies clear of the other bands, so no split-off energy is given."]}, "run_times": {"this_property": ["r²SCAN single point, 2 runs (12 atoms): 13 s (30 k-points) and 30 s (144 k-points) on 4 vCPUs (AMD EPYC).", "r²SCAN single point with band energies (12 atoms, 30 k-points, bands at 76 k-points): 11 s on 16 vCPUs (AMD EPYC).", "r²SCAN single point with band energies, 2 runs (12 atoms, 30 k-points): 19 s (bands at 15 k-points) and 23 s (bands at 49 k-points) on 4 vCPUs (AMD EPYC).", "r²SCAN+SOC single point with band energies (12 atoms, 30 k-points, with a search for the band edges over many further k-points): 23 s on 16 vCPUs (AMD EPYC).", "Together these used 15 vCPU-minutes."]}}